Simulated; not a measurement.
{"formula": "Ca6Cu2Au", "space_group": "Immm", "property": "electric field gradients and quadrupole couplings", "method": {"name": "r²SCAN", "program": "dft", "known_error": "These runs use's own PAW data, which differ from the ground state's."}, "notes": ["The gradients are for atoms at rest. Vzz is the tensor's principal value of largest size. A coupling is the size of eQVzz/h, for the isotope's tabulated quadrupole moment Q (Stone, IAEA, INDC(NDS)-0833, 2021). A site's number counts its element's sites in the structure's order.", "Spin–orbit coupling is left out, which can move the gradients at and beside Au. In our tests it moved some heavy elements' by next to nothing, and Bi's in Bi₂Se₃ by over half."], "caution": "Some of these results are doubtful; see the notes after them.", "values": {"sites": {"Ca1": {"Vzz_1e21_V_per_m2": 1.34, "asymmetry": 0.49, "isotope": "43Ca", "quadrupole_coupling_size_MHz": 1.32, "highest_NQR_line_MHz": 0.276}, "Ca2": {"Vzz_1e21_V_per_m2": 0.76, "asymmetry": 0.7, "isotope": "43Ca", "quadrupole_coupling_size_MHz": 0.747, "highest_NQR_line_MHz": 0.152}, "Ca3": {"Vzz_1e21_V_per_m2": -1.37, "asymmetry": 0.27, "isotope": "43Ca", "quadrupole_coupling_size_MHz": 1.35, "highest_NQR_line_MHz": 0.287}, "Cu1": {"Vzz_1e21_V_per_m2": -3.18, "asymmetry": 0.36, "isotope": "63Cu", "quadrupole_coupling_size_MHz": 16.9, "highest_NQR_line_MHz": 8.63}, "Cu2": {"Vzz_1e21_V_per_m2": 2.47, "asymmetry": 0.01, "isotope": "63Cu", "quadrupole_coupling_size_MHz": 13.1, "highest_NQR_line_MHz": 6.57}, "Au1": {"Vzz_1e21_V_per_m2": -5.93, "asymmetry": 0.86, "Vzz_axis": "along a", "isotope": "197Au", "quadrupole_coupling_size_MHz": 78.4, "highest_NQR_line_MHz": 43.8}, "Au2": {"Vzz_1e21_V_per_m2": 11.8, "asymmetry": 0.14, "Vzz_axis": "along b", "isotope": "197Au", "quadrupole_coupling_size_MHz": 155, "highest_NQR_line_MHz": 78.0}}}, "structure": {"cell": {"a": 9.775, "b": 10.064, "c": 10.471}, "sites": [["Ca", "8l", 0, 0.3084, 0.24], ["Ca", "8m", 0.1998, 0, 0.1726], ["Ca", "8n", 0.2739, 0.3228, 0], ["Cu", "4g", 0, 0.1266, 0], ["Cu", "4i", 0, 0, 0.3864], ["Au", "2b", 0, 0.5, 0.5], ["Au", "2d", 0.5, 0, 0.5]], "relaxed_in": "r²SCAN", "starting_structure": "a calculated one from the Alexandria database"}, "ground_state": {"method": "r²SCAN", "program": "dft", "energy_above_hull_meV_per_atom": 73, "magnetic_order": "none"}, "notes_on_the_results": {"notes": ["At Au1, a coarser mesh of k-points changes the gradient by 6%.", "By Löwdin's projections in the DFT code, Au1's d orbitals hold 9.74 electrons, and dxy + dx²−y² − (dxz + dyz)/2 − dz² is 0.00, with z along the axis of Vzz; Au2's d orbitals hold 9.70 electrons, and dxy + dx²−y² − (dxz + dyz)/2 − dz² is −0.02, with z along the axis of Vzz. These counts move charge from anions to cations, so they compare only between sites with like neighbours, and to about 0.03 electron. A positive imbalance makes Vzz more positive, but uneven p orbitals, which aren't counted, often outweigh it.", "The gradient at Au1 and Au2 is less sure than the known error says. Those of linear gold(I) were 11 to 38% too small, and those of square-planar gold(III) up to 1.9 mm/s off, most of all where the measured one is near zero.", "At Ca1, Ca2, Ca3, Cu1 and Cu2, a coarser mesh of k-points may change the gradient by up to a quarter, or by 0.04 × 10²¹ V/m² where it is small.", "Where the asymmetry is near 1, Vzz's sign and axis say little."]}, "run_times": {"this_property": ["r²SCAN single point with electric field gradients (18 atoms, 384 k-points): 4.1 min on 4 vCPUs (Intel Xeon).", "r²SCAN single point with electric field gradients on a coarser k-mesh as a check (18 atoms, 192 k-points): 2.8 min on 4 vCPUs (Intel Xeon).", "r²SCAN single point (18 atoms, 192 k-points): 41 s on 16 vCPUs (Intel Xeon).", "Together these used 39 vCPU-minutes."]}}